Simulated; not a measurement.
{"title": "A matched pair for the selective deposition of Ru: RuO₄, with pyridine as the inhibitor, on TiN(100) and on Si₃N₄", "precursor": "RuO₄ [ruthenium tetroxide]", "inhibitor": "pyridine", "co-reactant": "H₂ [hydrogen]", "series": ["Selective deposition: each precursor, after pyridine, on two surfaces. The first is bare TiN(100), and the second is amorphous Si₃N₄ with 4.3 NH₂ and 4.3 NH per nm²", "Selective deposition: RuO₄ [ruthenium tetroxide], after each inhibitor, on two surfaces. The first is bare TiN(100), and the second is amorphous Si₃N₄ with 4.3 NH₂ and 4.3 NH per nm²"], "method": "Plane-wave PAW DFT, on periodic slabs. Learned potentials quenched any glass and proposed the poses and paths, and r²SCAN+rVV10 refined the lowest, so it gives the structures, bond lengths and charges. The other functionals' energies are single points on those structures, with hybrids only where the slab has a gap. A lower pose or path may exist, and only a few sorts of first reaction were searched. On a layer those were up to three sorts at what is left of the surface, and one attack on the inhibitor.", "known_errors": "Such calculations failed our test of whether they predict a measured selectivity. A kinetic rule, which we fixed beforehand, turned their energies into a call of growth on one surface, on the other, or with no selectivity. It was right for 22 of 50 published cases (44%), where always saying “no selectivity” is right for 25. Of the 25 selective cases it got 6 and had 3 backwards, and it called 9 of the other 25 selective. Where all the functionals agreed it was right for 19 of 38. On 24 further cases it got 11, as does that same guess. This tests the slabs, the energies and that rule together, and says nothing of any one energy's accuracy. The simpler comparisons of rates that are given here weren't tested themselves, and neither they nor the methods' agreement should be read as a forecast of whether or where a film grows. Each surface is one small, ideal patch, which is taken to stay as it is. A rate is that of the most reactive site that was found, however scarce, so a face with few such sites can seem as reactive as one with many. Steps, grain boundaries, dirt, later reactions, the precursor's decomposition in the gas and the growth of nuclei are left out, so a ratio of first steps' rates isn't a film's selectivity. This method's transition states missed our check against measurements: r²SCAN+rVV10 put 18 of 19, mostly of small molecules on silicon and metals, lower against the gas than experiments do, and was off by 0.38 eV on average (76% of their mean size, or 3.7 decades in a rate at 250 °C), and rev-vdW-DF2 by 0.30 eV (59%). A second check judged r²SCAN+rVV10's mean errors by pass marks that we fixed beforehand. Its measurements are mostly of small molecules, and its desorptions mostly of weakly bound ones, near 200 K. The 55 free-energy barriers to desorption from metals were 22% off, mostly too high, which passes, but is no better than guessing one value for all (rev-vdW-DF2 was 30% off, mostly too low, and misses). Without Au and Ag r²SCAN+rVV10's error is 32%, which would miss. The 31 on bare oxides and graphite were 18% off, which passes (rev-vdW-DF2 was 29% off, and misses). The 20 prefactors of desorption were 1.5 decades off, mostly too high, which only just passes, but is no better than guessing one value for all. The 16 free-energy barriers to a first reaction on metals were 26% off, mostly too low, which misses (rev-vdW-DF2 was 26% off, mostly too low, and misses). The 14 free-energy barriers to a layer's decomposition on metals were 51% off, mostly too high, which misses, and is no better than guessing one value for all (rev-vdW-DF2 was 50% off, and misses). The worst was four times too high, in a perfect layer that left its fragments no free site, and 3 more layers gave no value. The 10 chances that a precursor reacts at a collision were 4.2 decades off, too high in 8, which misses, and is no better than guessing one value for all (rev-vdW-DF2 was 4.0 decades off, too high in 8, and misses). About half of those references are our estimates from the dose that saturates a face, whereas the calculation is for its best site. The 12 chances that H₂ or CH₄ reacts at a collision with a metal were 1.6 decades off, too high in 12, which passes (rev-vdW-DF2 was 1.0 decades off, too high in 10, and passes). The 43 full layers' densities were 27% off, which misses. On metals the outcome was right for 42 of 43 molecules that react on heating, and 18 of 27 that leave whole, which misses. Another 5 of its slowest cases hadn't ended. No rate was checked for a precursor of Mo, Ru or Hf, on a native oxide, or for any precursor on a layer. The Si₃N₄ slab isn't in its lowest form. The values here count from the slab as it was prepared, unless they say otherwise.", "definitions": "Energies are electronic ones, in eV, with no zero-point term. A binding energy, a top and a reaction energy count from the surface and the molecule apart, and are negative where they lie lower. A reaction's top is its highest saddle, or what stands in for one, and its products may lie higher still. Its barrier is that top above the whole molecule's bound state, as it's given. No barrier was searched between that state and the gas or a path's start, so the desorption barrier is taken as the binding's size. A reaction's values are those of the site where its path was followed, and its product may lie lower at another. A table of the fastest reaction's rates takes each method's own fastest at each temperature. But on a layer each reaction's way in from the gas was followed too, and gives the top where it's the harder step. A layer's loss counts from the intact layer, with any co-reactant apart. It's that of one of the better-held molecules, so a weaker one may go sooner, and the last ones later. A method that has no value for it is given r²SCAN+rVV10's in the fates. Those and the uptakes are a freshly dosed layer's, before any co-reactant. A star marks what is bound to the surface, and ·H a molecule or ligand that has taken up a hydrogen.", "rates": {"about": "Rates are by transition-state theory, from each named method's energies on r²SCAN+rVV10's structures, with a value for each temperature. The spread is the range of the methods' logarithms. rev-vdW-DF2 and optB88-vdW are close kin, so their agreement shows little. Gases are ideal, with their translation, rigid rotation, symmetry number and spin. Calculated vibrations are r²SCAN+rVV10's harmonic ones, of the whole molecule and of the surface's light atoms that it engages. A small imaginary one counts as real, and any under 50 cm⁻¹ is raised to that. Vibrations from the clean face are r²SCAN+rVV10's harmonic ones for the same sort of state without the inhibitor, so they leave out any entropy that crowding takes. Estimated vibrations come from a rule of ours, which turns a gas's rigid motions into soft vibrations and is fitted to calculated ones, so their prefactors are only typical ones. On 919 calculated states, most of them outside that fit, it misses the free energy's thermal part by 12% on average (about 13-fold in a rate at 280 °C), and by far more with bulky ligands, so it's shifted to match a like calculated state where there is one. Every site is taken to cover 0.2 nm², to match the calculated one, to ignore its neighbours and to trap each molecule that strikes it while it's empty. Desorption follows from that by detailed balance. “At once” marks a constant over kT/h, about 10¹³ s⁻¹, where this theory fails and no spread is given. A reaction's rate is how fast an unreacted site is converted for good, if that were its only reaction. A product can fall back until its by-product leaves, or until a further step uses it up, which is assumed to take a second. Only the time that a site spends unreacted is counted, so a rate can exceed that step's. A reaction with no barrier, whose product lies below the bound molecule, is taken straight from the gas, with no wait as that molecule, so its rate is an upper limit. A layer's group that leaves as a molecule counts as lost only once it's in the gas. An H atom that splits off an arriving molecule on a metal is assumed not to return. The rate includes the wait for a molecule, so it can't exceed the collisions, and methods that all reach that limit may still differ on the barrier. Tunnelling, other conformers and a weakly bound molecule's free gliding are left out, so the spread isn't the whole error. These are single steps on an ideal face, and not rates of growth.", "celsius": [150, 250, 350], "pressures_Pa": {"precursor": 10, "inhibitor": 100, "co-reactant": 100}}, "surfaces": {"TiN(100)": {"is": "bare TiN(100)", "work_function_eV": {"r²SCAN+rVV10": 2.79}}, "Si₃N₄": {"is": "amorphous Si₃N₄ with 4.3 NH₂ and 4.3 NH per nm²", "note": "This is one patch of 1.2 nm² of one glass, whose sites differ from each other and from other patches'. Its top has tetrahedra that share an edge, which may be unusually reactive.", "slab's_band_edges_from_the_vacuum_eV": {"r²SCAN+rVV10": {"highest_filled": -4.53, "lowest_empty": -0.76}, "HSE06-D3(BJ)": {"highest_filled": -5.15, "lowest_empty": -0.75}}}}, "precursor_on_the_clean_surfaces": {"TiN(100)": {"cell": "1.16 nm², 104 atoms before the gas, 3×3 k-points and 540 eV", "doubts": ["Some of these results are doubtful; see the notes after them."], "whole_molecule": {"held_by": "4 bonds between its O and the face's Ti and 1 bond between its Ru and the face's N", "shortest_distances_Å": {"its O to the face's Ti": 1.73, "its Ru to the face's N": 1.98}, "its_most_stretched_bond": "Ru–O, by 22%", "bader_charge_of_the_bound_molecule_e": -2.63, "binding_energy_eV": {"r²SCAN+rVV10": -8.75, "rev-vdW-DF2": -7.29, "optB88-vdW": -7.72, "spread": "1.46 eV (17%)"}, "vibrations": "calculated", "desorption": {"log10_rate_constant_per_second": {"r²SCAN+rVV10": [-85.8, -66.1, -52.7], "rev-vdW-DF2": [-68.4, -51.9, -40.8], "optB88-vdW": [-73.5, -56.1, -44.3], "spread": [17.4, 14.2, 11.9]}}}, "fastest_reaction_by_r²SCAN+rVV10_at_250_C": {"equation": "RuO₄ → RuO₂* + O* + O*, in which further bonds part too", "doubts": ["Some of these results are doubtful; see the notes after them."], "sort": "scission of its Ru–O bond", "lengths_at_its_top_Å": {"Ru–O, parting": 2.93}, "bader_charge_of_the_gas's_atoms_at_its_end_e": -3.13, "reaction_energy_eV": {"r²SCAN+rVV10": -7.85, "rev-vdW-DF2": -6.43, "optB88-vdW": -6.95, "spread": "1.42 eV (18%)"}, "vibrations": "calculated", "notes_on_the_results": {"doubts": ["By r²SCAN+rVV10 at 250 °C its product mostly falls back, so its rate rests on the assumed further step, and would be higher if that is quicker.", "One of its bonds parts where no saddle was located, so its saddle is that of another stage.", "Bonds other than its own changed too, and the energies include that."]}}, "notes_on_the_results": {"doubts": ["The bound molecule has a bond far longer than in the gas (Ru–O, by 22%), so it's only loosely called whole."]}}, "Si₃N₄": {"cell": "1.16 nm², 105 atoms before the gas, 1×1 k-points and 540 eV", "doubts": ["Some of these results are doubtful; see the notes after them."], "whole_molecule": {"held_by": "2 bonds between its O and the face's Si and 2 bonds between its Ru and the face's N", "shortest_distances_Å": {"its O to the face's Si": 1.71, "its Ru to the face's N": 2.25}, "its_most_stretched_bond": "Ru–O, by 12%", "bader_charge_of_the_bound_molecule_e": -1.37, "binding_energy_eV": {"r²SCAN+rVV10": -1.02, "rev-vdW-DF2": -0.7, "optB88-vdW": -0.89, "HSE06-D3(BJ)": -0.78, "spread": "0.32 eV (31%)"}, "vibrations": "calculated", "desorption": {"log10_rate_constant_per_second": {"r²SCAN+rVV10": [6.9, 9.0, 10.4], "rev-vdW-DF2": [10.8, 12.2, 13.1], "optB88-vdW": [8.5, 10.3, 11.5], "HSE06-D3(BJ)": [9.8, 11.4, 12.4], "spread": [3.9, 3.2, 2.7]}}}, "fastest_reaction_by_r²SCAN+rVV10_at_250_C": {"equation": "RuO₄ → RuO₄*, with new covalent bonds", "doubts": ["Some of these results are doubtful; see the notes after them."], "sort": "a reaction in which the face's Si–N bond parts", "lengths_at_its_top_Å": {"Si–N, parting": 2.58, "O–N, forming": 2.94, "O–Si, forming": 3.66}, "bader_charge_of_the_gas's_atoms_at_its_end_e": -1.26, "reaction_energy_eV": {"r²SCAN+rVV10": -1.44, "rev-vdW-DF2": -0.91, "optB88-vdW": -1.12, "HSE06-D3(BJ)": -1.99, "spread": "1.08 eV (75%)"}, "vibrations": "calculated and estimated", "notes_on_the_results": {"doubts": ["Its top has no imaginary vibration among the atoms that were moved, so it's very flat, or needs more of the face to move.", "Its reaction energy is that of a lower form of the product, to which no way was calculated."]}}, "other_reactions": [{"equation": "N–H* + RuO₄ → N–RuO₃(OH)*", "doubts": ["Some of these results are doubtful; see the notes after them."], "r²SCAN+rVV10": {"reaction_energy_eV": -0.33}, "notes_on_the_results": {"doubts": ["At 250 °C its product mostly falls back.", "The total spin changes on its way, and that crossing wasn't calculated.", "A path with a saddle 0.94 eV lower was passed over, for its poorer product or its other stages."]}}], "notes_on_the_results": {"doubts": ["In r²SCAN+rVV10 both the bound molecule and the face have gained spin, so an electron has probably moved between them, and the binding includes that.", "D3's coefficients for Ru switch near these structures, by a step of about 0.11 eV for each such atom, so HSE06-D3(BJ)'s values are less sure.", "The program warned of the electronic state or energy of the bound molecule (changed order)."]}}}, "inhibitor_on_the_clean_surfaces": {"TiN(100)": {"cell": "1.16 nm², 104 atoms before the gas, 3×3 k-points and 510 eV", "whole_molecule": {"held_by": "1 bond between its N and the face's Ti and 1 bond between its C and the face's Ti", "shortest_distances_Å": {"its N to the face's Ti": 2.06, "its C to the face's Ti": 2.26}, "its_most_stretched_bond": "C–C, by 6%", "bader_charge_of_the_bound_molecule_e": -1.06, "binding_energy_eV": {"r²SCAN+rVV10": -1.34, "rev-vdW-DF2": -0.94, "optB88-vdW": -1.07, "spread": "0.40 eV (30%)"}, "vibrations": "calculated", "desorption": {"log10_prefactor_per_second_at_250_C": 18.2, "log10_rate_constant_per_second": {"r²SCAN+rVV10": [2.6, 5.6, 7.6], "rev-vdW-DF2": [7.4, 9.5, 10.9], "optB88-vdW": [5.8, 8.2, 9.8], "spread": [4.8, 3.9, 3.3]}}}, "fastest_reaction_by_r²SCAN+rVV10_at_250_C": {"equation": "pyridine → C₅H₄N* + H*, by C–H scission, on the face's metal atoms", "doubts": ["Some of these results are doubtful; see the notes after them."], "sort": "scission of one of its C–H bonds on the face's metal atoms", "lengths_at_its_top_Å": {"C–H, parting": 1.75}, "bader_charge_of_the_gas's_atoms_at_its_end_e": -1.12, "reaction_energy_eV": {"r²SCAN+rVV10": -0.69, "rev-vdW-DF2": -0.35, "optB88-vdW": -0.56, "spread": "0.34 eV (49%)"}, "vibrations": "calculated", "log10_prefactor_per_second_at_250_C": 14.2, "notes_on_the_results": {"doubts": ["By r²SCAN+rVV10 at 250 °C its H could return within a second, so its rate holds only if that H is carried off."]}}, "other_reactions": [{"equation": "pyridine → C₅H₄N* + H*, by C–H scission, with the H going to the face's N", "r²SCAN+rVV10": {"reaction_energy_eV": -0.17}, "notes_on_the_results": {"doubts": ["At 250 °C its product mostly falls back."]}}]}, "Si₃N₄": {"cell": "1.16 nm², 105 atoms before the gas, 1×1 k-points and 510 eV", "whole_molecule": {"held_by": "1 bond between its N and the face's Si", "shortest_distances_Å": {"its N to the face's Si": 2.22}, "bader_charge_of_the_bound_molecule_e": 0.0, "binding_energy_eV": {"r²SCAN+rVV10": -0.68, "rev-vdW-DF2": -0.63, "optB88-vdW": -0.75, "HSE06-D3(BJ)": -0.72, "ωB97M-V": -0.72, "spread": "0.12 eV (18%)"}, "vibrations": "calculated", "desorption": {"log10_prefactor_per_second_at_250_C": 17.0, "log10_rate_constant_per_second": {"r²SCAN+rVV10": [10.3, 11.6, 12.4], "rev-vdW-DF2": [10.9, 12.1, 12.9], "optB88-vdW": [9.5, 10.9, 11.9], "HSE06-D3(BJ)": [9.8, 11.2, 12.1], "ωB97M-V": [9.8, 11.2, 12.1], "spread": [1.4, 1.2, 1.0]}}}, "reactions": "None was found, of the sorts that are searched."}}, "inhibitor_layers": {"TiN(100)": {"form": "a layer of C₅H₄N from pyridine, held by C–Ti and N–Ti bonds (pyridine → C₅H₄N* + ½ H₂)", "doubts": ["Some of these results are doubtful; see the notes after them."], "molecules_in_the_cell": 8, "molecules_per_nm2": 4.5, "height_Å": 5.4, "bonds_to_the_face": {"C–Ti": {"for_each_molecule": 1.0, "mean_Å": 2.22}, "N–Ti": {"for_each_molecule": 1.0, "mean_Å": 2.19}}, "share_of_the_face_hidden_from_above": 0.89, "widest_opening_from_above_Å": 1.6, "widest_opening_with_one_missing_Å": 2.1, "energy_of_adding_the_first_eV": {"r²SCAN+rVV10": -0.8, "rev-vdW-DF2": -0.61, "optB88-vdW": -0.74, "spread": "0.19 eV (24%)"}, "loss_by_H₂": {"equation": "C₅H₄N* + H₂ → pyridine + H*", "reaction_energy_with_the_by_product_in_the_gas_eV": {"r²SCAN+rVV10": 0.79, "rev-vdW-DF2": 0.69, "optB88-vdW": 0.88, "spread": "0.19 eV (24%)"}, "vibrations": "calculated", "log10_rate_per_molecule_per_second": {"r²SCAN+rVV10": [-2.2, -1.1, -0.3], "rev-vdW-DF2": [-2.5, -1.3, -0.6], "optB88-vdW": [-3.0, -1.7, -0.9], "spread": [0.8, 0.6, 0.6]}}, "notes_on_the_results": {"doubts": ["The program warned of the cell with 1 molecule (density in vacuum).", "The program warned of the cell with 2 molecules (density in vacuum).", "The program warned of the cell with 3 molecules (density in vacuum).", "The program warned of the cell with 4 molecules (density in vacuum).", "The program warned of the cell with 5 molecules (density in vacuum).", "The program warned of the cell with 6 molecules (density in vacuum).", "The program warned of the cell with 7 molecules (density in vacuum).", "The program warned of the cell with 8 molecules (density in vacuum).", "The program warned of the cell with 9 molecules (density in vacuum).", "The program warned of the layer with a hole (density in vacuum)."]}}, "Si₃N₄": {"no_layer": "No layer was built, since by r²SCAN+rVV10 the whole molecule leaves within a second even at 100 °C, and no reaction that was found would leave a lasting product within an hour at 1 kPa and up to 400 °C."}}, "precursor_on_a_full_layer": {"TiN(100)": {"cell": "1.78 nm², with 240 atoms in the slab and its layer, 2×2 k-points and a cutoff of 540 eV", "doubts": ["Some of these results are doubtful; see the notes after them."], "not_searched": ["No further reaction was searched, since in the learned potential the precursor reacts freely with the face itself."], "whole_molecule": {"held_by": "the charge that it has traded with the surface, with no bond or hydrogen bond, going by distances", "shortest_distances_Å": {"its O to an inhibitor's H": 2.13}, "height_of_its_Ru_above_the_undisturbed_layer's_highest_heavy_atom_Å": 0.6, "bader_charge_of_the_bound_molecule_e": -0.98, "binding_energy_eV": {"r²SCAN+rVV10": -1.81, "rev-vdW-DF2": -1.37, "optB88-vdW": -1.63, "spread": "0.44 eV (24%)"}, "vibrations": "estimated", "desorption": {"log10_prefactor_per_second_at_250_C": 15.4, "log10_rate_constant_per_second": {"r²SCAN+rVV10": [-4.9, -1.0, 1.6], "rev-vdW-DF2": [0.4, 3.3, 5.2], "optB88-vdW": [-2.7, 0.8, 3.1], "spread": [5.3, 4.3, 3.6]}}}, "other_reactions": [{"equation": "RuO₄ → its products* (Ru–O parted)", "doubts": ["Some of these results are doubtful; see the notes after them."], "r²SCAN+rVV10": {"reaction_energy_eV": -4.55}, "notes_on_the_results": {"doubts": ["No barrier was found.", "That nothing hinders its way from the gas is the learned potential's finding alone."]}}], "notes_on_the_results": {"doubts": ["The bound precursor is partly or wholly an ion, with no bond to the face or the layer. Such ions repel, so this binding holds only for about one to a cell, and doesn't show that they would fill the sites. No hybrid checked that transfer of charge, which semilocal functionals tend to overstate."]}}}, "precursor_on_a_layer_with_one_molecule_missing": {"TiN(100)": {"cell": "1.78 nm², with 230 atoms in the slab and its layer, 2×2 k-points and a cutoff of 540 eV", "not_searched": ["No further reaction was searched, since in the learned potential the precursor reacts freely with the face itself."], "whole_molecule": {"held_by": "bonding of its O to the face's Ti and bonding of its Ru to the face's N", "shortest_distances_Å": {"its O to the face's Ti": 1.81}, "height_of_its_Ru_above_the_undisturbed_layer's_highest_heavy_atom_Å": -2.1, "bader_charge_of_the_bound_molecule_e": -2.23, "binding_energy_eV": {"r²SCAN+rVV10": -5.69, "rev-vdW-DF2": -4.6, "optB88-vdW": -5.03, "spread": "1.09 eV (19%)"}, "vibrations": "estimated", "desorption": {"log10_prefactor_per_second_at_250_C": 17.8, "log10_rate_constant_per_second": {"r²SCAN+rVV10": [-49.7, -36.8, -28.1], "rev-vdW-DF2": [-36.8, -26.3, -19.2], "optB88-vdW": [-41.8, -30.4, -22.7], "spread": [12.9, 10.5, 8.9]}}}, "fastest_reaction_by_r²SCAN+rVV10_at_250_C": {"equation": "RuO₄ → RuO₃* + O*", "doubts": ["Some of these results are doubtful; see the notes after them."], "sort": "scission of its Ru–O bond", "lengths_at_its_top_Å": {"Ru–O, parting": 2.32}, "reaction_energy_eV": {"r²SCAN+rVV10": -5.66, "rev-vdW-DF2": -4.45, "optB88-vdW": -4.94, "spread": "1.21 eV (21%)"}, "vibrations": "from the clean face and estimated", "log10_prefactor_per_second_at_250_C": 13.2, "notes_on_the_results": {"doubts": ["By r²SCAN+rVV10 at 250 °C its product mostly falls back, so its rate rests on the assumed further step, and would be higher if that is quicker."]}}}}, "comparison": {"about": "These are calculated steps on ideal slabs, and no forecast of whether or where a film grows, even where the methods agree. A rule that we built on such steps called 22 of 50 published cases of selective deposition rightly (44%), where always saying “no selectivity” gets 25. What follows comes from the same states as the rates above. The precursor's uptake is how often an empty site gains it for at least a second. Where the bound molecule stays that long, every collision is assumed to count, less any that a calculated saddle before that state turns back. Otherwise it's the collisions times the chance of its likeliest reaction that leaves its central atom there. It has a range where a product can fall back or carry that atom off, or where the whole molecule, if it ignored its neighbours, would fill most sites but leaves within a second, as the further step that uses that state up takes a second or no time. Where r²SCAN+rVV10 has a by-product leave within that second, its calculated exit is the further step, and gives no range. By our own criterion the inhibitor stays where a lone molecule takes the layer's form within 100 s at 100 Pa, and then can't return to the gas within a second. A form that loses an H to a metal, or an acidic one to a bare metallic nitride's N or a metal's adsorbed O (whose hop to the metal is assumed), stays instead unless it's over 0.2 eV uphill in free energy, with that H adsorbed or gone as H₂ at 0.1 Pa, and always where we lack the H's energy. The layer is then taken to be complete, unless heat removes one of its molecules, or takes one over the top of a scission on a metal (other than a β hydrogen's), within a second, which may only thin it, and the precursor then has no rate. Nor has it where a form that wouldn't last crosses such a top, or loses one of two fragments other than H, sooner than it returns to the gas. Otherwise, where no form stays the surface is taken to be clean, though a few molecules may still break there, and where only another form does, whose layer wasn't calculated, the precursor has no rate. A layer is full by our own cut-off on what a further molecule gains, and a missing molecule's site is as it was before the inhibitor came. Further bonds, cross-links and reactions of a molecule's leftover ligands are left out, and only a few sorts of loss were searched. A form that has given off a by-product is assumed not to return, though on a hydroxylated oxide it might, by taking a neighbouring OH's proton.", "the_inhibitor's_fate": {"TiN(100)": {"note": "These leave out its decomposition, which has no calculated rate.", "r²SCAN+rVV10": ["stays unless it decomposes", "stays unless it decomposes", "stays unless it decomposes"], "rev-vdW-DF2": ["stays unless it decomposes", "stays unless it decomposes", "stays but may not fill its layer"], "optB88-vdW": ["stays unless it decomposes", "stays unless it decomposes", "stays unless it decomposes"]}, "Si₃N₄": {"r²SCAN+rVV10": ["doesn't stay", "doesn't stay", "doesn't stay"], "rev-vdW-DF2": ["doesn't stay", "doesn't stay", "doesn't stay"], "optB88-vdW": ["doesn't stay", "doesn't stay", "doesn't stay"], "HSE06-D3(BJ)": ["doesn't stay", "doesn't stay", "doesn't stay"], "ωB97M-V": ["doesn't stay", "doesn't stay", "doesn't stay"]}}, "log10_of_the_precursor's_uptake_on_TiN(100)_over_that_on_Si₃N₄": {"without the inhibitor": {"r²SCAN+rVV10": ["7.5 to 10.4", "6.9 to 9.2", "6.4 to 8.4"], "rev-vdW-DF2": [9.5, 9.0, "7.8 to 10.1"], "optB88-vdW": [7.9, 7.3, "6.7 to 8.4"], "spread": [2.5, 2.1, 1.7]}}, "at_250_C": {"the inhibitor": "By r²SCAN+rVV10, on TiN(100) the inhibitor stays unless it decomposes, and on Si₃N₄ it doesn't stay. On TiN(100) the layer's form lasts only if the H that it loses is carried off. On TiN(100) H₂ removes a better-held molecule of the layer in about 10^1 s (C₅H₄N* + H₂ → pyridine + H*, +0.8 eV). What that leaves can differ from the calculated gap. On TiN(100) no rate is given for the layer's loss by heat.", "without the inhibitor": "By r²SCAN+rVV10, on TiN(100) the precursor binds by 8.8 eV and stays, and is assumed to be taken up at every collision, which is an upper limit, as any barrier on its way in is left out. On TiN(100) its bound state already has a bond far longer than in the gas, and so is partly reacted. On Si₃N₄ the precursor is taken up by reacting (RuO₄ → RuO₄*, with new covalent bonds), at about 10^-5 s⁻¹, or at about 10^-3 s⁻¹ if the product of another path (N–H* + RuO₄ → N–RuO₃(OH)*), which can fall back, is used up at once. Its calculated uptake is at least tenfold faster on TiN(100) by all 3 methods."}}, "run_times": {"about": "Measured hours of all the calculations that this pair draws on, most of which other records share. A card is a GPU.", "programs": ["dft", "dft", "PET-MAD-S 1.6.0", "simple-dftd3 1.7"], "r²SCAN+rVV10": {"core_hours": 894.44}, "rev-vdW-DF2": {"core_hours": 120.94}, "optB88-vdW": {"core_hours": 119.67}, "HSE06-D3(BJ)": {"core_hours": 0.07, "card_hours": 0.09}, "ωB97M-V": {"core_hours": 0.1, "card_hours": 0.03}, "searches, and other runs": {"core_hours": 311.18, "card_hours": 0.14}}}